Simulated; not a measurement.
{"property": "energy of a planar fault", "host": "RuSi", "host_structure": "B2", "fault": "antiphase boundary on (1 1 2), with a shift of 1/2[1 1 -1]", "series": ["The antiphase boundary on (1 1 2), with a shift of 1/2[1 1 -1] in B2 crystals", "Planar faults in B2 RuSi"], "definition": "The energy is the excess over the perfect crystal, for each unit of the fault's area. As it relaxed, its two sides moved 1.1 Å sideways from the ideal structure's.", "method": "r²SCAN, with plane waves and PAW, in a periodic cell of 40 atoms with no vacuum, and one fault in its 24 Å. The learned potential PET-MAD relaxed 4 shaken starts, and 4 in cells doubled in the plane. r²SCAN relaxed the ideal structure, the potential's lowest and a shake of the best, with the atoms and the cell's third vector free. No atom was added or removed. The plane waves faded out smoothly about a cutoff of 450 eV, with Gaussian smearing of 0.2 eV, and energies are taken to zero width. It was relaxed on 10×8×2 k-points, and its energy is on 20×16×4. The DFT code's search for lower electronic states ran on each final structure, on the coarser mesh, and included magnetic ones. PBEsol, RPBE and LDA repeated it as single points on r²SCAN's structures, at 360, 360 and 360 eV. The structures were scaled by 0.999 for PBEsol, 1.012 for RPBE and 0.993 for LDA, which brings the pure host to that functional's own volume. There is no spin–orbit coupling, and no vibration or temperature. Neighbours are listed out to 3.08 Å, or to 1.22 times the nearest one's distance if that is more.", "known_errors": "This method missed its check against measurements. On 15 faults in eight ordered metals the median error was 41% (57 mJ/m²), 13 were too high, seven of them twofold or more, and only 52 of 75 pairs were in the right order. Cells half as long again moved 14 faults' energies by 1.2 mJ/m² (0.5%) on average, and at most by 9 (2.5%). A search with about three times the starts changed none of 19 boundaries drawn at random. A metal's expansion is an estimate, corrected by the finer mesh's stress and a guessed stiffness, and can differ by 0.05 Å from its relaxed structure's.", "fault_energy_mJ_per_m2": {"r2SCAN": 942, "PBEsol": 1006, "RPBE": 856, "LDA": 1010}, "agreement": "The methods agree on the sign. They span 154, or 16% of their mean size.", "at_the_fault_r2SCAN": {"energy_for_each_cell_of_the_plane_meV": 1222.3, "area_of_that_cell_ang2": 20.79, "on_the_coarser_mesh_mJ_per_m2": 960, "expansion_along_the_normal_ang": 0.29, "nearest_inequivalent_atoms": [{"element": "Ru", "height_ang": -2.06, "neighbours_ang": "1 Si at 2.432, 2 Si at 2.449, 1 Si at 2.504, 1 Si at 2.520, 1 Si at 2.532, 1 Si at 2.703, 1 Ru at 2.858, 1 Ru at 2.867, 1 Ru at 2.880, 1 Ru at 2.892, 1 Ru at 2.912, 1 Ru at 3.012", "bader_charge_e": -0.8}, {"element": "Si", "height_ang": -1.95, "neighbours_ang": "1 Ru at 2.413, 1 Ru at 2.510, 2 Ru at 2.519, 1 Ru at 2.532, 1 Ru at 2.589, 1 Ru at 2.598, 1 Si at 2.627, 1 Si at 2.782, 1 Si at 2.872, 1 Si at 2.917, 1 Si at 2.976, 1 Si at 3.062", "bader_charge_e": 0.73}, {"element": "Ru", "height_ang": -0.86, "neighbours_ang": "1 Si at 2.413, 1 Si at 2.436, 1 Si at 2.467, 1 Si at 2.507, 1 Si at 2.519, 1 Si at 2.570, 1 Ru at 2.858, 2 Ru at 2.866, 1 Si at 2.869, 1 Ru at 2.915, 1 Ru at 3.012", "bader_charge_e": -0.75}, {"element": "Si", "height_ang": -0.76, "neighbours_ang": "1 Ru at 2.436, 1 Ru at 2.450, 1 Ru at 2.507, 1 Ru at 2.570, 1 Ru at 2.592, 1 Si at 2.627, 1 Ru at 2.703, 1 Si at 2.782, 1 Ru at 2.869, 1 Si at 2.918, 1 Si at 3.062", "bader_charge_e": 0.57}, {"element": "Si", "height_ang": 0.67, "neighbours_ang": "1 Ru at 2.436, 1 Ru at 2.450, 1 Ru at 2.507, 1 Ru at 2.570, 1 Ru at 2.592, 1 Si at 2.627, 1 Ru at 2.703, 1 Si at 2.782, 1 Ru at 2.869, 1 Si at 2.918, 1 Si at 3.062", "bader_charge_e": 0.57}, {"element": "Ru", "height_ang": 0.76, "neighbours_ang": "1 Si at 2.413, 1 Si at 2.436, 1 Si at 2.467, 1 Si at 2.507, 1 Si at 2.519, 1 Si at 2.570, 1 Ru at 2.858, 2 Ru at 2.866, 1 Si at 2.869, 1 Ru at 2.915, 1 Ru at 3.012", "bader_charge_e": -0.75}, {"element": "Si", "height_ang": 1.85, "neighbours_ang": "1 Ru at 2.413, 1 Ru at 2.510, 2 Ru at 2.519, 1 Ru at 2.532, 1 Ru at 2.589, 1 Ru at 2.598, 1 Si at 2.627, 1 Si at 2.782, 1 Si at 2.872, 1 Si at 2.917, 1 Si at 2.976, 1 Si at 3.062", "bader_charge_e": 0.73}, {"element": "Ru", "height_ang": 1.96, "neighbours_ang": "1 Si at 2.432, 2 Si at 2.449, 1 Si at 2.504, 1 Si at 2.520, 1 Si at 2.532, 1 Si at 2.703, 1 Ru at 2.858, 1 Ru at 2.867, 1 Ru at 2.880, 1 Ru at 2.892, 1 Ru at 2.912, 1 Ru at 3.012", "bader_charge_e": -0.8}, {"element": "Si", "height_ang": 3.06, "neighbours_ang": "1 Ru at 2.448, 1 Ru at 2.467, 1 Ru at 2.504, 1 Ru at 2.521, 1 Ru at 2.527, 1 Ru at 2.542, 1 Ru at 2.558, 1 Ru at 2.564, 1 Si at 2.872, 1 Si at 2.896, 1 Si at 2.918, 2 Si at 2.925, 1 Si at 2.976", "bader_charge_e": 0.81}, {"element": "Ru", "height_ang": 3.11, "neighbours_ang": "1 Si at 2.477, 2 Si at 2.495, 1 Si at 2.510, 1 Si at 2.521, 1 Si at 2.527, 1 Si at 2.592, 1 Si at 2.598, 1 Ru at 2.865, 1 Ru at 2.892, 2 Ru at 2.909, 2 Ru at 2.914", "bader_charge_e": -0.75}]}, "starts_on_the_coarser_mesh_r2SCAN": [{"start": "the ideal structure", "atoms": 40, "energy_mJ_per_m2": 1070, "sideways_move_from_the_ideal_ang": 0.92}, {"start": "the potential's lowest", "atoms": 40, "energy_mJ_per_m2": 1070, "sideways_move_from_the_ideal_ang": 0.92}, {"start": "a shake of the best", "atoms": 40, "energy_mJ_per_m2": 960, "sideways_move_from_the_ideal_ang": 1.05, "ended": "as the one given"}], "perfect_crystal_r2SCAN": {"space_group": "Pm-3m (221)", "unstrained_cell_to_which_the_indices_refer": {"a_ang": 2.914, "b_ang": 2.914, "c_ang": 2.914, "alpha": 90.0, "beta": 90.0, "gamma": 90.0}, "bulk_modulus_at_fixed_shape_and_sites_GPa": 279, "atoms": [{"element": "Ru", "neighbours_ang": "8 Si at 2.523, 6 Ru at 2.914", "bader_charge_e": -0.77}, {"element": "Si", "neighbours_ang": "8 Ru at 2.523, 6 Si at 2.914", "bader_charge_e": 0.77}]}, "structure_r2SCAN": {"space_group": "P-1 (2)", "cell_ang": [[4.121, 0.0, 0.0], [0.0, 5.047, 0.0], [0.295, 0.167, 24.08]], "atoms_ang": ["Ru 1.911 2.863 0.570", "Si 1.911 0.340 0.571", "Ru -0.149 1.183 1.756", "Si -0.149 3.706 1.762", "Ru 1.911 -0.497 2.939", "Si 1.911 2.027 2.953", "Ru -0.150 2.871 4.124", "Si -0.148 0.349 4.141", "Ru 1.911 1.190 5.307", "Si 1.911 3.719 5.330", "Ru -0.152 -0.487 6.491", "Si -0.148 2.036 6.527", "Ru 1.912 2.880 7.666", "Si 1.904 0.365 7.729", "Ru -0.155 1.204 8.860", "Si -0.135 3.730 8.910", "Ru 1.892 -0.489 10.006", "Si 1.851 2.041 10.115", "Ru -0.272 2.841 11.208", "Si -0.010 0.350 11.303", "Ru 2.329 4.731 12.825", "Si 2.067 2.177 12.730", "Ru 0.165 3.015 14.027", "Si 0.206 0.485 13.918", "Ru 2.212 1.322 15.173", "Si 2.192 3.843 15.122", "Ru 0.145 4.693 16.367", "Si 0.153 2.161 16.304", "Ru 2.209 3.013 17.541", "Si 2.205 0.491 17.506", "Ru 0.146 1.336 18.726", "Si 0.146 3.854 18.703", "Ru 2.207 4.702 19.908", "Si 2.205 2.177 19.892", "Ru 0.147 3.023 21.093", "Si 0.146 0.499 21.080", "Ru 2.207 1.343 22.277", "Si 2.206 3.866 22.271", "Ru 0.146 4.710 23.463", "Si 0.146 2.186 23.461"]}, "run_times": ["r²SCAN relaxation of the perfect crystal, in the DFT code (2 atoms): 16 s on 8 vCPUs (AMD EPYC).", "a search of a boundary's structures on the learned potential PET-MAD (40 atoms): 43 s on 16 vCPUs (AMD EPYC).", "r²SCAN relaxation of a fault, with single points of it and of the perfect crystal, in the DFT code (40 atoms): 1,032 s on 16 vCPUs (AMD EPYC).", "PBEsol search for the perfect crystal's volume, in the DFT code (2 atoms): 4 s on 8 vCPUs (AMD EPYC).", "PBEsol single points on r²SCAN's structures, in the DFT code (40 atoms): 175 s on 16 vCPUs (AMD EPYC).", "RPBE search for the perfect crystal's volume, in the DFT code (2 atoms): 6 s on 8 vCPUs (AMD EPYC).", "RPBE single points on r²SCAN's structures, in the DFT code (40 atoms): 227 s on 16 vCPUs (AMD EPYC).", "LDA search for the perfect crystal's volume, in the DFT code (2 atoms): 5 s on 8 vCPUs (AMD EPYC).", "LDA single points on r²SCAN's structures, in the DFT code (40 atoms): 276 s on 16 vCPUs (AMD EPYC)."]}